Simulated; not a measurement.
{"formula": "La4Ir2Ag", "space_group": "R-3m", "property": "electric field gradients and quadrupole couplings", "method": {"name": "r²SCAN+rVV10", "program": "dft", "known_error": "These runs use's own PAW data, which differ from the ground state's."}, "notes": ["The gradients are for atoms at rest. Vzz is the tensor's principal value of largest size. A coupling is the size of eQVzz/h, for the isotope's tabulated quadrupole moment Q (Stone, IAEA, INDC(NDS)-0833, 2021). A site's number counts its element's sites in the structure's order.", "Spin–orbit coupling is left out, which can move the gradients at and beside Ir. In our tests it moved some heavy elements' by next to nothing, and Bi's in Bi₂Se₃ by over half."], "caution": "Some of these results are doubtful; see the notes after them.", "values": {"sites": {"La1": {"Vzz_1e21_V_per_m2": 3.71, "asymmetry": 0.0, "isotope": "139La", "quadrupole_coupling_size_MHz": 18.5, "highest_NQR_line_MHz": 3.96}, "La2": {"Vzz_1e21_V_per_m2": 0.39, "asymmetry": 0.0, "isotope": "139La", "quadrupole_coupling_size_MHz": 1.94, "highest_NQR_line_MHz": 0.416}, "Ir": {"Vzz_1e21_V_per_m2": -3.07, "asymmetry": 0.0, "Vzz_axis": "along c", "isotope": "191Ir", "quadrupole_coupling_size_MHz": 60.6, "highest_NQR_line_MHz": 30.3}, "Ag": {"Vzz_1e21_V_per_m2": 0.2, "asymmetry": 0.0}}}, "structure": {"cell": {"a": 4.232, "c": 41.587}, "sites": [["La", "6c", 0, 0, 0.1236], ["La", "6c", 0, 0, 0.2825], ["Ir", "6c", 0, 0, 0.4217], ["Ag", "3a", 0, 0, 0]], "relaxed_in": "r²SCAN+rVV10", "starting_structure": "a calculated one from the Alexandria database"}, "ground_state": {"method": "r²SCAN+rVV10", "program": "dft", "energy_above_hull_meV_per_atom": 67, "magnetic_order": "none"}, "notes_on_the_results": {"notes": ["By Löwdin's projections in the DFT code, Ir's d orbitals hold 8.13 electrons, and dxy + dx²−y² − (dxz + dyz)/2 − dz² is −0.03, with z along the axis of Vzz. These counts move charge from anions to cations, so they compare only between sites with like neighbours, and to about 0.03 electron. A positive imbalance makes Vzz more positive, but uneven p orbitals, which aren't counted, often outweigh it.", "The gradient at Ir is less sure than the known error says.", "At La1, La2 and Ag, a coarser mesh of k-points may change the gradient by up to a quarter, or by 0.04 × 10²¹ V/m² where it is small.", "The remaining notes are on the crystal's structure and ground state.", "Another structure of this formula, one built by analogy with a form of La₄Ir₂Tl, in space group Pnma, lies 57 meV per atom below the crystal."]}, "run_times": {"this_property": ["r²SCAN+rVV10 single point with electric field gradients (7 atoms, 2,000 k-points): 93 s on 4 vCPUs (Intel Xeon).", "r²SCAN+rVV10 single point with electric field gradients on a coarser k-mesh as a check (7 atoms, 1,024 k-points): 33 s on 4 vCPUs (Intel Xeon).", "r²SCAN+rVV10 single point (7 atoms, 432 k-points): 28 s on 4 vCPUs (Intel Xeon).", "Together these used 10 vCPU-minutes."]}}